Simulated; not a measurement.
{"formula": "ZrIrIn2", "space_group": "Cmcm", "property": "Mössbauer parameters", "of": {"nucleus": "193Ir"}, "method": {"name": "r²SCAN", "program": "dft", "known_error": "These runs use's own PAW data, which differ from the ground state's."}, "notes": ["Spin–orbit coupling is left out, which can move the gradients at and beside Ir and In. In our tests it moved some heavy elements' by next to nothing, and Bi's in Bi₂Se₃ by over half."], "values": {"sites": {"Ir": {"isomer_shift_mm_per_s": 0.69, "quadrupole_splitting_mm_per_s": 2.85, "Vzz_1e21_V_per_m2": 18.4, "asymmetry": 0.15, "Vzz_axis": "along a"}}}, "structure": {"cell": {"a": 3.68, "b": 10.434, "c": 8.499}, "sites": [["Zr", "4c", 0, 0.0649, 0.25], ["Ir", "4c", 0, 0.7498, 0.25], ["In", "8f", 0, 0.3639, 0.0484]], "relaxed_in": "r²SCAN", "starting_structure": "a calculated one from the Alexandria database"}, "ground_state": {"method": "r²SCAN", "program": "dft", "energy_above_hull_meV_per_atom": 93, "magnetic_order": "none"}, "notes_on_the_results": {"notes": ["The parameters are for atoms at rest. Velocities are for the γ ray of 73 keV. The splitting has the sign of eQVzz, for the ground level's tabulated quadrupole moment Q of +751 mb (Stone, IAEA, INDC(NDS)-0833, 2021).", "By Löwdin's projections in the DFT code, Ir's d orbitals hold 8.12 electrons, and dxy + dx²−y² − (dxz + dyz)/2 − dz² is −0.05, with z along the axis of Vzz. These counts move charge from anions to cations, so they compare only between sites with like neighbours, and to about 0.03 electron. A positive imbalance makes Vzz more positive, but uneven p orbitals, which aren't counted, often outweigh it.", "The isomer shift is against Ir metal, from the density at the nucleus by a straight line that is fitted to the measured shifts of 7 sites. So few sites make the known error itself unsure, and five of them are complex ions, which we calculated in salts of our own choice."]}, "run_times": {"this_property": ["r²SCAN single point with electric field gradients (8 atoms, 2,520 k-points): 2.4 min on 4 vCPUs (Intel Xeon).", "r²SCAN single point with electric field gradients on a coarser k-mesh as a check (8 atoms, 1,080 k-points): 61 s on 4 vCPUs (Intel Xeon).", "r²SCAN single point (8 atoms, 600 k-points): 59 s on 4 vCPUs (Intel Xeon).", "Together these used 17 vCPU-minutes."]}}